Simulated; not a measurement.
{"formula": "BaAlSbS4", "space_group": "P2_1/m", "property": "relaxed structure and formation energy", "method": {"name": "r²SCAN+rVV10", "program": "dft"}, "notes": ["A learned potential took the relaxation's first steps, and DFT finished it. No distortion of lower symmetry was looked for, except any that an order of spins or orbitals brings, so the crystal may be unstable against one.", "The values with spin–orbit coupling rest on a further run, with no atom moved. All the others leave it out.", "The hull is built from a list of measured and predicted phases of these elements, in the same method. Most of those were relaxed by a learned potential and then loosely by DFT, which in a few left the potential's cell as it was.", "A label such as S1 counts that element's sites, in the structure's order.", "The formation energy is relative to bcc Ba, fcc Al, rhombohedral Sb and orthorhombic S₈.", "Our list of phases has no other structure of this formula, so none was compared.", "The gap in r²SCAN+rVV10 is typically 20 to 30% too narrow, by our tests."], "structure": {"cell": {"a": 6.981, "b": 6.728, "c": 8.405, "beta": 108.27}, "sites": [["Ba", "2e", 0.2354, 0.25, 0.4612], ["Al", "2e", 0.7588, 0.25, 0.8156], ["Sb", "2e", 0.2771, 0.25, 0.0089], ["S", "2e", 0.8927, 0.25, 0.6135], ["S", "2e", 0.9591, 0.25, 0.0852], ["S", "4f", 0.4613, 0.0057, 0.2238]], "relaxed_in": "r²SCAN+rVV10", "before_relaxation": {"source": "a calculated one from the Alexandria database", "space_group": "P2_1/m", "cell": {"a": 7.428, "b": 6.793, "c": 8.481, "beta": 109.28}, "sites": [["Ba", "2e", 0.2288, 0.25, 0.4658], ["Al", "2e", 0.7722, 0.25, 0.8109], ["Sb", "2e", 0.2688, 0.25, 0.0134], ["S", "2e", 0.9085, 0.25, 0.6177], ["S", "2e", 0.9671, 0.25, 0.0824], ["S", "4f", 0.4398, 0.0027, 0.2301]]}}, "values": {"formation_energy_eV_per_atom": -1.292, "energy_above_hull_meV_per_atom": 84, "cohesive_energy_eV_per_atom": 4.3, "band_gap_eV": 2.54, "gap_is_direct": false, "least_direct_gap_eV": 2.56, "density_g_per_cm3": 3.67, "volume_Å3_per_atom": 26.78, "magnetic_order": "none", "formation_energy_with_spin_orbit_eV_per_atom": -1.289, "band_gap_with_spin_orbit_eV": 2.5, "least_direct_gap_with_spin_orbit_eV": 2.51, "dimensions_of_bonding": 3, "is_polar": false, "nearest_neighbours_Å": {"Al–S": 2.18, "Sb–S": 2.48, "Ba–S": 3.05}, "neighbours": {"Ba": "8 S at 3.05 to 3.49 Å", "Al": "4 S (1 at 2.18 and 3 at 2.26 Å) [AlS₄ tetrahedron, angles 99 to 120°]", "Sb": "3 S (2 at 2.48 and 1 at 2.50 Å) [SbS₃ trigonal pyramid]", "S1": "1 Al at 2.18 Å and 3 Ba (1 at 3.05 and 2 at 3.49 Å)", "S2": "1 Al at 2.26 Å, 1 Sb at 2.50 Å (Al–S–Sb 94°) and 1 Ba at 3.14 Å", "S3": "1 Al at 2.26 Å, 1 Sb at 2.48 Å (Al–S–Sb 103°) and 2 Ba at 3.31 and 3.34 Å"}, "shortest_distances_of_other_pairs_Å": {"Al–Sb": 3.47, "Ba–Sb": 3.9, "Ba–Al": 3.92}, "lowest_mixture_of_other_formulas": [{"formula": "BaAl2S4", "space_group": "Fddd", "share_of_atoms": 0.5, "formation_energy_eV_per_atom": -1.737, "structure_is_from": "OQMD"}, {"formula": "BaSb2S4", "space_group": "P2_1/c", "share_of_atoms": 0.5, "formation_energy_eV_per_atom": -1.015, "structure_is_from": "the Materials Project"}], "energy_above_that_mixture_meV_per_atom": 84}, "notes_on_the_results": {"notes": ["Through its 8 S, Ba shares a face with 1 Sb, edges with 4 Ba and 3 Al, and corners with 2 Ba, 2 Al and 2 Sb. Through its 4 S, Al shares edges with 3 Ba, and corners with 2 Ba and 3 Sb. Through its 3 S, Sb shares a face with 1 Ba, and corners with 2 Ba and 3 Al.", "No moments survive from a start with parallel spins.", "The band gap is indirect, from a point near k = (0.32, 0.27, 0.19) to a point near k = (0.03, 0.32, 0.47). The least direct gap lies at a point near k = (0.3, 0.3, 0.2). Here k is in the reciprocal axes of the conventional cell."], "on_the_method": {"known_error": "On compounds with a large volume per atom in our tests, it missed measured formation enthalpies by 0.06 eV per atom and volumes by 1.7% on average. Its competing phases and elements may have used any of our builds. Put on one zero, their energies agreed within 0.13 meV per atom in nine of ten, but about one magnetic run in fifty ended in another state."}}, "run_times": {"relaxation_and_ground_state": ["The learned potential PET-MAD, first guess at the structure, which DFT may not use (14 atoms): 15 s on 4 vCPUs (AMD EPYC).", "r²SCAN+rVV10 single point, 2 runs (14 atoms): 11 s (3×3×3 k-mesh) and 16 s (24 k-points, spin-polarised) on 4 vCPUs (AMD EPYC).", "r²SCAN+rVV10 single point (14 atoms, 96 k-points): 7 s on 16 vCPUs (AMD EPYC).", "r²SCAN+rVV10 relaxation (14 atoms, 24 k-points, 9 steps): 11 s on 16 vCPUs (AMD EPYC).", "r²SCAN+rVV10 single point with band energies, 2 runs (14 atoms, 24 k-points): 10 s (bands at 31 k-points) and 11 s (bands at 85 k-points) on 16 vCPUs (AMD EPYC).", "r²SCAN+rVV10 single point with band energies (14 atoms, 24 k-points, bands at 15 k-points): 15 s on 4 vCPUs (AMD EPYC).", "r²SCAN+rVV10+SOC single point with band energies (14 atoms, 3×3×3 k-mesh, bands at 15 k-points): 11 s on 16 vCPUs (AMD EPYC).", "Together these used 17 vCPU-minutes."]}}